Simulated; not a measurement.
{"formula": "C26H24N2O6", "space_group": "P-1", "property": "electric field gradients and quadrupole couplings", "method": {"name": "r²SCAN+rVV10", "program": "dft", "known_error": "In our tests on 74 crystals, 83 quadrupole couplings of various elements lay typically 10% from the measured ones, and within 25% four times in five, though small ones can be far off."}, "notes": ["The gradients are for atoms at rest. Vzz is the tensor's principal value of largest size. A coupling is the size of eQVzz/h, for the isotope's tabulated quadrupole moment Q (Stone, IAEA, INDC(NDS)-0833, 2021). A site's number counts its element's sites in the structure's order.", "Our tests had no ²H, and no ¹⁴N in a molecule. Where water or a CH₃, NH₃ or NH₄ group turns, a measured coupling is an average, and can be far smaller."], "caution": "The crystal's structure or ground state is in some doubt; see the notes after the results.", "values": {"sites": {"C1": {"Vzz_1e21_V_per_m2": -3.5, "asymmetry": 0.03}, "C2": {"Vzz_1e21_V_per_m2": -3.15, "asymmetry": 0.14}, "C3": {"Vzz_1e21_V_per_m2": 2.62, "asymmetry": 0.34}, "C4": {"Vzz_1e21_V_per_m2": 1.57, "asymmetry": 0.26}, "C5": {"Vzz_1e21_V_per_m2": 1.96, "asymmetry": 0.33}, "C6": {"Vzz_1e21_V_per_m2": 2.05, "asymmetry": 0.15}, "C7": {"Vzz_1e21_V_per_m2": 4.74, "asymmetry": 0.03}, "C8": {"Vzz_1e21_V_per_m2": 2.93, "asymmetry": 0.37}, "C9": {"Vzz_1e21_V_per_m2": 2.81, "asymmetry": 0.28}, "C10": {"Vzz_1e21_V_per_m2": -2.46, "asymmetry": 0.37}, "C11": {"Vzz_1e21_V_per_m2": -2.8, "asymmetry": 0.13}, "C12": {"Vzz_1e21_V_per_m2": 3.01, "asymmetry": 0.21}, "C13": {"Vzz_1e21_V_per_m2": 2.99, "asymmetry": 0.29}, "H1": {"Vzz_1e21_V_per_m2": 2.9, "asymmetry": 0.06, "isotope": "2H", "quadrupole_coupling_size_MHz": 0.201, "highest_NQR_line_MHz": 0.154}, "H2": {"Vzz_1e21_V_per_m2": 2.84, "asymmetry": 0.1, "isotope": "2H", "quadrupole_coupling_size_MHz": 0.196, "highest_NQR_line_MHz": 0.152}, "H3": {"Vzz_1e21_V_per_m2": 2.65, "asymmetry": 0.09, "isotope": "2H", "quadrupole_coupling_size_MHz": 0.183, "highest_NQR_line_MHz": 0.141}, "H4": {"Vzz_1e21_V_per_m2": 2.48, "asymmetry": 0.15, "isotope": "2H", "quadrupole_coupling_size_MHz": 0.171, "highest_NQR_line_MHz": 0.135}, "H5": {"Vzz_1e21_V_per_m2": 2.65, "asymmetry": 0.1, "isotope": "2H", "quadrupole_coupling_size_MHz": 0.183, "highest_NQR_line_MHz": 0.142}, "H6": {"Vzz_1e21_V_per_m2": 2.9, "asymmetry": 0.07, "isotope": "2H", "quadrupole_coupling_size_MHz": 0.201, "highest_NQR_line_MHz": 0.154}, "H7": {"Vzz_1e21_V_per_m2": 2.64, "asymmetry": 0.09, "isotope": "2H", "quadrupole_coupling_size_MHz": 0.182, "highest_NQR_line_MHz": 0.141}, "H8": {"Vzz_1e21_V_per_m2": 2.92, "asymmetry": 0.04, "isotope": "2H", "quadrupole_coupling_size_MHz": 0.202, "highest_NQR_line_MHz": 0.154}, "H9": {"Vzz_1e21_V_per_m2": 2.86, "asymmetry": 0.07, "isotope": "2H", "quadrupole_coupling_size_MHz": 0.197, "highest_NQR_line_MHz": 0.151}, "H10": {"Vzz_1e21_V_per_m2": 2.79, "asymmetry": 0.08, "isotope": "2H", "quadrupole_coupling_size_MHz": 0.193, "highest_NQR_line_MHz": 0.148}, "H11": {"Vzz_1e21_V_per_m2": 2.81, "asymmetry": 0.07, "isotope": "2H", "quadrupole_coupling_size_MHz": 0.194, "highest_NQR_line_MHz": 0.149}, "H12": {"Vzz_1e21_V_per_m2": 2.84, "asymmetry": 0.07, "isotope": "2H", "quadrupole_coupling_size_MHz": 0.196, "highest_NQR_line_MHz": 0.15}, "O1": {"Vzz_1e21_V_per_m2": 14.7, "asymmetry": 0.66, "isotope": "17O", "quadrupole_coupling_size_MHz": 9.1, "highest_NQR_line_MHz": 2.55}, "O2": {"Vzz_1e21_V_per_m2": 17.0, "asymmetry": 0.66, "isotope": "17O", "quadrupole_coupling_size_MHz": 10.5, "highest_NQR_line_MHz": 2.95}, "O3": {"Vzz_1e21_V_per_m2": 26.0, "asymmetry": 0.4, "isotope": "17O", "quadrupole_coupling_size_MHz": 16.1, "highest_NQR_line_MHz": 4.7}, "N": {"Vzz_1e21_V_per_m2": 4.06, "asymmetry": 0.31, "Vzz_axis": "towards a neighbouring O", "isotope": "14N", "quadrupole_coupling_size_MHz": 2.01, "highest_NQR_line_MHz": 1.66}}}, "structure": {"cell": {"a": 7.774, "b": 8.251, "c": 9.692, "alpha": 94, "beta": 110.21, "gamma": 113.14}, "sites": [["C", "2i", 0.0099, 0.2512, 0.4568], ["C", "2i", 0.0293, 0.3434, 0.9838], ["C", "2i", 0.079, 0.2659, 0.6149], ["C", "2i", 0.1122, 0.3887, 0.4], ["C", "2i", 0.1666, 0.6699, 0.0537], ["C", "2i", 0.1964, 0.5154, 0.0386], ["C", "2i", 0.2261, 0.9348, 0.7892], ["C", "2i", 0.2463, 0.4171, 0.7143], ["C", "2i", 0.2876, 0.5451, 0.5004], ["C", "2i", 0.3517, 0.5587, 0.6585], ["C", "2i", 0.3705, 0.1536, 0.2925], ["C", "2i", 0.402, 0.6877, 0.4492], ["C", "2i", 0.4271, 0.1655, 0.4473], ["H", "2i", -0.0024, 0.155, 0.6564], ["H", "2i", 0.0625, 0.3809, 0.2796], ["H", "2i", 0.1029, 0.9236, 0.8239], ["H", "2i", 0.1961, 0.2139, 0.0112], ["H", "2i", 0.2392, 0.0408, 0.2048], ["H", "2i", 0.2961, 0.8035, 0.0942], ["H", "2i", 0.2842, 0.8387, 0.831], ["H", "2i", 0.2989, 0.4302, 0.835], ["H", "2i", 0.3496, 0.5283, 0.0678], ["H", "2i", 0.3483, 0.0727, 0.8352], ["H", "2i", 0.3349, 0.0561, 0.4843], ["H", "2i", 0.354, 0.6786, 0.3288], ["O", "2i", 0.048, 0.1879, 0.9635], ["O", "2i", 0.1574, 0.9047, 0.6282], ["O", "2i", 0.4323, 0.2692, 0.0962], ["N", "2i", 0.4806, 0.286, 0.2417]], "relaxed_in": "r²SCAN+rVV10", "starting_structure": "a measured one from the Crystallography Open Database"}, "ground_state": {"method": "r²SCAN+rVV10", "program": "dft", "energy_above_hull_meV_per_atom": 260, "magnetic_order": "none"}, "notes_on_the_results": {"notes": ["By Löwdin's projections, N's p orbital along the axis of Vzz holds 1.03 electrons, and the two across it 1.27 each on average. These counts move charge from anions to cations, so they compare only between sites with like neighbours, and to about 0.03 electron. In our tests such counts followed large changes of a gradient, but not always those of about 10%.", "The remaining notes are on the crystal's structure and ground state.", "Its volume ends 5% smaller than in the measured structure from which it began. The calculation leaves out thermal and zero-point expansion.", "In our tests on crystals of molecules, so narrow a gap in r²SCAN+rVV10 was typically 25 to 40% narrower than HSE06's, which may itself be too narrow."]}, "run_times": {"this_property": ["r²SCAN+rVV10 single point with electric field gradients (58 atoms, 80 k-points): 20 s on 16 vCPUs (AMD EPYC).", "r²SCAN+rVV10 single point (58 atoms, 80 k-points): 30 s on 16 vCPUs (AMD EPYC).", "Together these used 13 vCPU-minutes."]}}